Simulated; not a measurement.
{"reaction": "Ga(OiPr) → Ga(OH) + propene", "what": "Loss of an alkene from OiPr in isopropoxogallium, in the gas", "ligands": {"OiPr": "isopropoxo", "OH": "hydroxo"}, "about": "Each species is calculated as one uncharged molecule in vacuum, in its lowest form found, whatever its form in a real solid, liquid or vapour. Molecules are chosen to fill series, and some have never been made.", "series": ["Loss of an alkene from OiPr in M(OiPr), in the gas", "Loss of an alkene from X in GaX, in the gas"], "method": {"program": "The DFT code, in Gaussian basis sets, with all electrons and scalar relativity (X2C).", "structures": "Shapes, conformers and spins were searched with the learned potential OrbMol-v2. The lowest few of each spin were then relaxed in PBE0-D3(BJ), which also gave the harmonic vibrations. That used x2c-TZVPPall on C and H, and the energies' basis on other atoms.", "energies": "Single points on those structures, each with a search for lower electronic states, in x2c-TZVPPall (quadruple zeta from K on) with added diffuse functions, and with no counterpoise correction. Open shells are unrestricted, and so is a singlet where that lowers it. Each species has the spin that is lowest in ωB97M-V, which is the main method. ωB97M(2) is a double hybrid.", "CCSD(T)": "On restricted Hartree–Fock orbitals, in x2c-TZVPPall, plus MP2's change on going to x2c-QZVPPall with added diffuse functions. Hf to Hg instead have cc-pwCVTZ-PP and cc-pwCVQZ-PP, with core potentials. The valence is correlated, with any shells just under it, and the rest is frozen. It isn't extrapolated to a complete basis.", "thermal_terms": "An ideal gas at 1 bar, of rigid rotors with PBE0-D3(BJ)'s unscaled harmonic vibrations. The entropy of modes under about 100 cm⁻¹ is damped by Grimme's formula. Only one conformer counts, so entropies and free energies of floppy molecules are rough. All the methods share these terms, and the spin–orbit shift.", "charges_and_bond_orders": "Intrinsic charges and spin populations come from the DFT code's own form of intrinsic atomic orbitals, and bond orders are Wiberg–Mayer indices in similar orbitals.", "spin_orbit_coupling": "Only degenerate radicals' first-order lowering is counted, from their PBE0 orbitals, or for a free atom from the DFT code's built-in PBE atom."}, "check_against_measurements": "This kind of step is unchecked, as the check had no such case. On 16 measured enthalpies of reductive elimination (of H2, CH4, SiH4 or a halogen, mostly from groups 13 and 14), ωB97M-V is off by a mean of 11 kJ/mol (3.7%), and passes the marks that were set beforehand.", "check_of_the_search": "Of 139 random reactions that were searched again, with 2.5 times the effort and other random starts, 0 of 263 species and 2 of 32 saddles came out over 4 kJ/mol lower. The largest fall in a barrier was 41 kJ/mol (13%). The reaction enthalpies moved by a mean of 0.1 kJ/mol (0.04%). That leaves out 1 whose repeat hadn't ended.", "products_less_reactants": {"enthalpy_at_298_K_kJ_per_mol": {"ωB97M-V": 55.6, "PBE0-D3(BJ)": 67.1, "r²SCAN-D4": 63.6, "ωB97M(2)": 58.8, "CCSD(T)": 54.1}, "agreement": "The 5 values agree on its sign. They span 13 kJ/mol, or 23% of ωB97M-V's.", "its_parts_kJ_per_mol": {"ωB97M-V electronic energy": 67.7, "spin–orbit shift": 0.0, "PBE0-D3(BJ) zero-point energy": -15.5, "heating to 298 K": 3.4}, "PBE0-D3(BJ)_entropy_at_298_K_J_per_mol_K": 159, "ωB97M-V_Gibbs_energy_at_1_bar_kJ_per_mol": {"298 K": 8, "500 K": -26, "700 K": -61}, "D3(BJ)_dispersion's_part_of_PBE0's_value_kJ_per_mol": 9.4}, "barrier": {"path": "One step, in the reactant's spin, in which a hydrogen moves from the alkyl group's second carbon to the ligand's donor atom, whose bond to that group breaks. No other mechanism was searched, and one may be faster.", "search": "It's the lowest found in 16 tries with the learned potential OrbMol-v2, refined in PBE0-D3(BJ). It was followed downhill to both sides in PBE0-D3(BJ) too.", "check_against_measurements": "This kind of step is unchecked, as the check had no such case. A check on 9 measured activation energies (of β-hydride elimination from alkyls of B, Al and Ga, and of the decay of SiH4, Si2H6 and GeH4) missed its marks, as only 5 gave a saddle in PBE0. With ωB97M-V added for such saddles, 9 of the same cases give one, and ωB97M-V is off by a mean of 10 kJ/mol (6.3%), and most on Si2H6, whose saddle lies under its products. Its changes between like molecules are 83% off, and too few are clear for a verdict.", "from_the_separate_reactants_to_the_saddle_without_tunnelling": {"enthalpy_at_298_K_kJ_per_mol": {"ωB97M-V": 262.2, "PBE0-D3(BJ)": 256.6, "r²SCAN-D4": 242.2, "ωB97M(2)": 260.8, "CCSD(T)": 265.4}, "agreement": "The 5 values agree on its sign. They span 23 kJ/mol, or 9% of ωB97M-V's.", "its_parts_kJ_per_mol": {"ωB97M-V electronic energy": 282.5, "spin–orbit shift": 0.0, "PBE0-D3(BJ) zero-point energy": -20.8, "heating to 298 K": 0.5}, "PBE0-D3(BJ)_entropy_at_298_K_J_per_mol_K": 6, "ωB97M-V_Gibbs_energy_at_1_bar_kJ_per_mol": {"298 K": 260, "500 K": 259, "700 K": 257}, "D3(BJ)_dispersion's_part_of_PBE0's_value_kJ_per_mol": 0.5}, "saddle_in_PBE0-D3(BJ)": {"imaginary_wavenumber_cm⁻¹": 1940, "breaking": [{"bond": "C–H", "length_Å": 1.351, "order": 0.42}, {"bond": "O–C", "length_Å": 1.948, "order": 0.4}], "forming": [{"bond": "O–H", "length_Å": 1.3, "order": 0.34}], "moving_hydrogen's_intrinsic_charge_e": 0.34, "centre's_intrinsic_charge_e": 0.39, "atoms_Å": "Ga 0.000 0.000 0.000; C 2.218 -3.574 0.005; C 1.358 -3.260 1.079; C 1.874 -2.826 2.400; O 0.863 -1.559 0.267; H 1.725 -2.353 -0.296; H 3.286 -3.536 0.186; H 1.876 -4.284 -0.738; H 0.341 -3.631 1.056; H 1.137 -2.265 2.970; H 2.776 -2.225 2.283; H 2.141 -3.726 2.966"}}, "rates": {"method": "Transition-state theory for this one path, with no tunnelling or recrossing. It's capped where the step or its reverse would outrun the collisions of hard spheres 5 Å across. It's the forward rate alone, in the high-pressure limit, so a small molecule at a reactor's pressure can be far slower, and a surface far faster. The rates aren't checked against measurements, and an error of 10 kJ/mol changes one 8-fold at 300 °C. The methods share their entropies, whose error can be tenfold too, and isn't in the spread.", "200 °C": {"log10_of_the_rate_per_s": {"ωB97M-V": -15.6, "PBE0-D3(BJ)": -15.0, "r²SCAN-D4": -13.4, "ωB97M(2)": -15.5, "CCSD(T)": -16.0}, "spread_across_methods_in_powers_of_ten": 2.6, "in_ωB97M-V": {"set_by": "the saddle", "ΔH_kJ_per_mol": 263, "log10_of_the_prefactor_of_exp(−ΔH/RT)_per_s": 13.4}}, "300 °C": {"log10_of_the_rate_per_s": {"ωB97M-V": -10.4, "PBE0-D3(BJ)": -9.9, "r²SCAN-D4": -8.6, "ωB97M(2)": -10.3, "CCSD(T)": -10.7}, "spread_across_methods_in_powers_of_ten": 2.1, "in_ωB97M-V": {"set_by": "the saddle", "ΔH_kJ_per_mol": 263, "log10_of_the_prefactor_of_exp(−ΔH/RT)_per_s": 13.6}}, "400 °C": {"log10_of_the_rate_per_s": {"ωB97M-V": -6.8, "PBE0-D3(BJ)": -6.4, "r²SCAN-D4": -5.2, "ωB97M(2)": -6.7, "CCSD(T)": -7.0}, "spread_across_methods_in_powers_of_ten": 1.8, "in_ωB97M-V": {"set_by": "the saddle", "ΔH_kJ_per_mol": 264, "log10_of_the_prefactor_of_exp(−ΔH/RT)_per_s": 13.7}}}, "species": [{"species": "Ga(OiPr)", "name": "isopropoxogallium", "formula": "C3H7GaO", "spin": "singlet", "spins_tried": ["singlet", "triplet"], "starts_relaxed": {"by the learned potential": 30, "by DFT, until clearly higher": 2}, "in_PBE0-D3(BJ)": {"bonds_to_the_centre": [{"ligand": "OiPr", "count": 1, "distances_Å": {"Ga–O": 1.789}, "bond_order": 1.02, "relaxed_force_constant_N_per_m": 284, "ligand's_intrinsic_charge_e": -0.41}], "centre's_charge_e": {"intrinsic": 0.41, "Bader": 0.68}, "dipole_moment_D": 0.63, "highest_filled_level_eV": -7.05, "orbital_gap_eV": 6.07, "zero_point_energy_kJ_per_mol": 254.8, "entropy_at_298_K_J_per_mol_K": 352, "strongest_harmonic_infrared_bands_[cm⁻¹,km/mol]": [[1032, 116], [1177, 46], [1200, 261], [3119, 71], [3131, 50]], "atoms_Å": "Ga 0.000 0.000 0.000; C 2.183 -3.116 -0.145; C 1.164 -2.734 0.913; C 1.831 -2.349 2.222; O 0.345 -1.697 0.452; H 2.859 -2.278 -0.337; H 2.780 -3.972 0.175; H 1.681 -3.373 -1.079; H 0.519 -3.604 1.099; H 1.081 -2.066 2.962; H 2.501 -1.499 2.067; H 2.417 -3.178 2.624"}}, {"species": "Ga(OH)", "name": "hydroxogallium", "formula": "HGaO", "spin": "singlet", "spins_tried": ["singlet", "triplet"], "starts_relaxed": {"by the learned potential": 14, "by DFT, until clearly higher": 6}, "in_PBE0-D3(BJ)": {"bonds_to_the_centre": [{"ligand": "OH", "count": 1, "distances_Å": {"Ga–O": 1.805}, "bond_order": 0.97, "relaxed_force_constant_N_per_m": 294, "ligand's_intrinsic_charge_e": -0.48}], "centre's_charge_e": {"intrinsic": 0.48, "Bader": 0.7}, "dipole_moment_D": 1.39, "highest_filled_level_eV": -7.16, "orbital_gap_eV": 5.98, "zero_point_energy_kJ_per_mol": 30.0, "entropy_at_298_K_J_per_mol_K": 247, "strongest_harmonic_infrared_bands_[cm⁻¹,km/mol]": [[463, 93], [633, 120], [3922, 51]], "atoms_Å": "Ga 0.000 0.000 0.000; O -0.190 -1.618 -0.779; H 0.450 -2.329 -0.811"}}, {"species": "propene", "name": "propene", "formula": "C3H6", "smiles": "C=CC", "spin": "singlet"}], "run_times": ["search over shapes, conformers and spins, with the learned potential OrbMol-v2, 3 runs (3 to 12 atoms): 12 to 30 s each on 4 vCPUs (AMD EPYC).", "PBE0-D3(BJ) relaxations and vibrations, in the DFT code, 3 runs (3 to 12 atoms): 12 to 126 s each on 4 vCPUs (AMD EPYC).", "single points in four functionals, with PBE0's charges and bond orders, in the DFT code, 4 runs (3 to 12 atoms): 27 to 86 s each on 4 vCPUs (AMD EPYC).", "CCSD(T) in a triple-zeta basis, and MP2 in a quadruple-zeta one, in the DFT code, 2 runs (12 atoms): 45 to 52 s each on 16 vCPUs (AMD EPYC).", "CCSD(T) in a triple-zeta basis, and MP2 in a quadruple-zeta one, in the DFT code (3 atoms): 7 s on 4 vCPUs (AMD EPYC).", "CCSD(T) in a triple-zeta basis, and MP2 in a quadruple-zeta one, in the DFT code (9 atoms): 7 s on 8 vCPUs (AMD EPYC).", "search for the saddle point, with the learned potential OrbMol-v2 (12 atoms): 75 s on 4 vCPUs (AMD EPYC).", "PBE0-D3(BJ) saddle search and vibrations, in the DFT code (12 atoms): 280 s on 4 vCPUs (AMD EPYC)."]}